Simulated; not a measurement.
{"material": "amorphous SiO₂/largely crystalline HfO₂ with an oxide layer of 50% Lu and 50% Pa", "family": "dipole layers between amorphous silica and largely crystalline hafnia", "design": {"dopant": "Lu", "codopant": "Pa", "share": 50}, "added_cations_1e14_per_cm2": {"Lu": 3.63, "Pa": 3.63}, "method": "Learned potentials made this structure. NEP89 quenched the two films, and PET-MAD relaxed them, and then, with every mass set to 25 u, melted the middle of the stack at 5000 K, held it at 3200 K for 4.5 ps, cooled it to 1400 K in 9 ps and then to 100 K, and relaxed it. r²SCAN at 500 eV (PAW, Γ point, dipole correction) then relaxed it for up to 12 steps, towards 0.12 eV/Å. Atoms tagged 0 stayed where the potentials put them, and those tagged 2 moved as one body. The undoped stacks' and crystalline oxides' values were calculated beforehand in the DFT code, with the same PAW files. A threshold shift is the vacuum step of a blank, which is the same stack with a layer of HfO₂, less this stack's.", "check_against_measurements": "This method missed its check: for six elements, differences between mean shifts were 0.32 V off, where 0.25 was allowed and predicting no change gives 0.44. That supports a large change's direction, and not its size. The other quantities are unchecked. No measured shift was compared for Lu. No measured shift was compared for Pa.", "limits": "There is no silicon channel, gate metal or fixed charge, and the layer was put at the interface by hand. The potentials have no explicit long-range electrostatics. PET-MAD's energies favour large dipoles more than r²SCAN's do, so it probably exaggerates differences between layers. The slab's free faces can set its gap. The melt's height is fixed by an assumed volume for each oxide, which the added thickness mostly repeats.", "note": "This is one small glass. Its step scatters from glass to glass by 0.6 to 1.2 V, depending on the layer, so only the mean of many is a prediction. A state's shares are as the DFT code divides it among the atoms, and another division would give other shares.", "zero_of_the_shifts": "The blank only adds HfO₂ to HfO₂, which should shift nothing, yet its vacuum step lies 0.26 ± 0.05 V from that of the stack with no layer, for an unknown cause. So the zero of these shifts is unsure by about that much, and those from the blank were mostly more negative than the measured ones.", "threshold_shift_of_all_cells_V": {"mean": 0.011, "standard_error": 0.061, "cells": 128, "mean_from_the_stack_with_no_layer": 0.276}, "r2SCAN": {"vacuum_step_hafnia_less_silica_eV": -1.218, "slab_gap_eV": 2.684, "highest_filled_state_shares": {"Si": 0.0, "O": 0.95, "Hf": 0.04, "Pa": 0.01, "Lu": 0.0}, "lowest_empty_state_shares": {"Si": 0.0, "O": 0.09, "Hf": 0.01, "Pa": 0.9, "Lu": 0.0}, "threshold_shift_V": 0.367, "largest_force_left_eV_per_angstrom": 0.118, "dopants": {"Lu": {"effective_coordination_number": 5.19, "oxygen_bond_angstrom": 2.207, "share_of_its_oxygens_on_Si": 0.5, "share_of_its_oxygens_on_Hf": 0.44}, "Pa": {"effective_coordination_number": 5.31, "oxygen_bond_angstrom": 2.191, "share_of_its_oxygens_on_Si": 0.11, "share_of_its_oxygens_on_Hf": 0.84}}, "Si_O_Si_bridges": 43, "oxygens_on_one_Si": 10, "O_O_bonds": 0}, "structure_from_the_learned_potentials": {"cell_angstrom": [10.5, 10.5, 29.0], "elements": "Si O Si O O O O O O Si O O O O Si Si O Si O Si O O O O Si O Si Si O O Si O O Si Si Si O O O Si O Si O O O Si Si Si Si O O O O O O O O O O O Si Si O O Si O O Si O O O O O O O Hf Hf O O Hf O O O Hf O O Hf O Hf O O Hf O Hf O O Hf Hf O O Hf O O Hf O O O O Hf Hf Hf O O O O O Hf O Hf O O O O O O O O Hf Hf O O O Hf Hf Hf O O O O O O Hf Hf O O Pa O O O Lu O O O Pa O O Lu O Lu O O O O Pa O O Pa Lu", "tags": "000101000011010100011110011110011111011001010010000110010001110111100011112121111121212121212111112212112121222211122122222112111221221212221222111111111111111111111111", "positions_angstrom": [[9.522, 5.212, 6.274], [1.116, 10.161, 7.484], [8.882, 2.516, 6.267], [2.164, 2.47, 11.898], [2.77, 6.05, 5.441], [5.064, 6.178, 15.282], [8.828, 3.955, 5.49], [6.67, 3.954, 8.84], [2.35, 8.626, 5.559], [1.227, 9.735, 5.895], [2.866, 9.123, 11.654], [8.876, 4.462, 10.02], [7.623, 1.512, 6.0], [4.28, 8.477, 9.708], [9.323, 7.994, 6.214], [3.339, 4.459, 9.012], [2.025, 3.406, 5.179], [4.542, 7.228, 8.724], [2.175, 1.933, 7.23], [1.328, 2.973, 10.651], [7.965, 0.641, 10.756], [10.183, 6.988, 10.441], [0.881, 1.845, 9.511], [5.944, 7.46, 7.906], [6.15, 8.318, 6.526], [6.942, 3.396, 14.961], [8.538, 6.677, 13.402], [10.406, 8.064, 9.287], [2.816, 0.174, 9.31], [8.635, 5.38, 7.642], [1.447, 2.0, 5.772], [7.093, 8.806, 10.284], [6.01, 2.268, 10.758], [6.515, 1.85, 14.685], [9.06, 4.159, 11.566], [2.876, 9.223, 10.013], [1.71, 0.561, 5.052], [4.204, 3.131, 9.244], [5.601, 6.835, 11.695], [3.375, 7.465, 6.01], [9.518, 6.581, 5.431], [7.202, 1.726, 11.691], [7.717, 8.217, 6.106], [4.22, 5.785, 9.393], [3.365, 7.484, 7.635], [2.111, 4.739, 6.155], [3.914, 9.31, 12.959], [8.258, 4.146, 8.617], [6.875, 0.624, 7.166], [3.033, 4.495, 7.451], [9.944, 7.774, 7.72], [6.567, 1.385, 13.129], [8.302, 2.839, 12.032], [5.924, 9.937, 6.618], [8.842, 2.826, 7.865], [9.653, 9.443, 9.727], [4.935, 7.755, 5.554], [0.576, 4.932, 6.654], [10.242, 9.147, 5.525], [1.534, 8.379, 9.629], [8.126, 9.946, 9.67], [5.734, 2.696, 9.239], [5.98, 1.523, 8.158], [7.719, 7.903, 12.726], [6.447, 8.2, 11.714], [0.15, 3.789, 11.604], [10.101, 7.036, 13.6], [1.67, 0.915, 8.382], [10.326, 1.927, 5.895], [8.086, 10.448, 8.011], [3.687, 7.975, 13.894], [5.436, 9.356, 12.366], [0.041, 4.376, 14.962], [2.263, 5.887, 12.499], [1.594, 4.689, 23.944], [3.635, 7.41, 16.0], [8.6, 6.134, 22.414], [5.208, 8.758, 16.268], [1.622, 8.669, 19.865], [1.576, 10.196, 18.422], [0.086, 3.852, 18.801], [1.864, 1.001, 20.022], [6.843, 2.298, 21.938], [1.551, 5.248, 18.572], [1.588, 2.245, 23.881], [8.903, 1.867, 17.691], [3.343, 3.541, 23.52], [1.587, 6.212, 20.292], [6.844, 3.548, 23.524], [8.23, 8.692, 19.806], [5.098, 9.94, 23.94], [3.504, 2.039, 19.794], [10.341, 7.541, 21.923], [8.801, 0.122, 16.644], [5.167, 0.979, 20.254], [0.136, 6.651, 18.039], [10.24, 7.817, 19.685], [3.598, 3.182, 15.814], [6.848, 10.268, 22.127], [8.6, 9.946, 23.938], [6.919, 10.322, 19.842], [3.348, 5.012, 22.128], [4.972, 1.698, 15.309], [4.976, 4.912, 18.708], [10.344, 10.267, 22.117], [0.951, 1.226, 17.248], [3.342, 2.291, 21.932], [8.508, 5.339, 12.485], [5.098, 0.882, 22.418], [10.347, 8.795, 23.506], [1.595, 0.879, 22.406], [10.336, 2.295, 21.927], [3.656, 4.155, 14.14], [6.435, 3.692, 19.362], [8.648, 6.146, 20.22], [8.596, 2.253, 23.89], [5.098, 6.13, 22.417], [3.269, 3.996, 19.379], [3.349, 8.793, 23.51], [6.858, 7.546, 21.932], [3.351, 7.539, 21.928], [3.349, 10.264, 22.12], [5.092, 4.692, 23.948], [3.598, 9.606, 18.63], [6.419, 6.256, 17.984], [1.597, 7.498, 23.876], [5.089, 4.123, 16.885], [3.559, 7.914, 19.803], [6.806, 5.105, 16.055], [8.607, 7.502, 23.889], [6.846, 5.019, 22.135], [3.793, 1.705, 17.756], [8.595, 0.886, 22.412], [1.596, 6.126, 22.41], [6.922, 7.146, 19.759], [5.09, 2.248, 23.894], [1.852, 6.778, 15.661], [5.102, 7.499, 23.887], [8.597, 4.696, 23.945], [10.346, 5.013, 22.124], [5.046, 6.249, 20.303], [6.852, 8.796, 23.516], [10.343, 3.542, 23.516], [1.598, 9.94, 23.931], [6.931, 10.404, 17.887], [0.128, 2.97, 16.386], [9.945, 9.167, 15.802], [2.112, 4.08, 16.929], [0.767, 9.432, 13.216], [4.288, 6.025, 13.153], [8.267, 4.406, 17.345], [5.542, 8.692, 19.869], [3.352, 0.009, 13.855], [1.266, 0.017, 14.737], [1.897, 2.267, 14.955], [8.339, 1.182, 20.242], [1.003, 7.515, 12.042], [2.48, 9.555, 16.411], [10.322, 7.051, 15.792], [1.98, 4.249, 9.846], [10.204, 9.471, 18.412], [9.824, 1.251, 15.204], [3.436, 6.624, 18.129], [4.826, 0.026, 16.948], [8.063, 6.328, 14.952], [7.219, 0.644, 15.517], [8.488, 3.34, 19.191], [1.649, 3.99, 13.353]]}, "structure_after_r2SCAN": {"cell_angstrom": [10.5, 10.5, 29.0], "elements": "Si O Si O O O O O O Si O O O O Si Si O Si O Si O O O O Si O Si Si O O Si O O Si Si Si O O O Si O Si O O O Si Si Si Si O O O O O O O O O O O Si Si O O Si O O Si O O O O O O O Hf Hf O O Hf O O O Hf O O Hf O Hf O O Hf O Hf O O Hf Hf O O Hf O O Hf O O O O Hf Hf Hf O O O O O Hf O Hf O O O O O O O O Hf Hf O O O Hf Hf Hf O O O O O O Hf Hf O O Pa O O O Lu O O O Pa O O Lu O Lu O O O O Pa O O Pa Lu", "tags": "000101000011010100011110011110011111011001010010000110010001110111100011112121111121212121212111112212112121222211122122222112111221221212221222111111111111111111111111", "positions_angstrom": [[9.522, 5.212, 6.274], [1.116, 10.161, 7.484], [8.882, 2.516, 6.267], [2.322, 2.494, 11.761], [2.77, 6.05, 5.441], [5.48, 6.11, 15.009], [8.828, 3.955, 5.49], [6.67, 3.954, 8.84], [2.35, 8.626, 5.559], [1.227, 9.735, 5.895], [3.07, 9.186, 11.578], [8.971, 4.469, 9.976], [7.623, 1.512, 6.0], [4.383, 8.543, 9.628], [9.323, 7.994, 6.214], [3.333, 4.468, 9.006], [2.025, 3.406, 5.179], [4.542, 7.228, 8.724], [2.175, 1.933, 7.23], [1.364, 2.957, 10.593], [8.123, 0.69, 10.645], [10.317, 7.028, 10.416], [0.858, 1.818, 9.501], [5.944, 7.46, 7.906], [6.15, 8.318, 6.526], [7.335, 3.334, 14.765], [8.795, 6.722, 13.296], [10.505, 8.094, 9.253], [2.879, 0.236, 9.266], [8.635, 5.38, 7.642], [1.447, 2.0, 5.772], [7.325, 8.786, 10.188], [6.049, 2.212, 10.743], [6.876, 1.796, 14.548], [9.156, 4.173, 11.52], [2.992, 9.288, 9.951], [1.71, 0.561, 5.052], [4.219, 3.161, 9.275], [5.898, 6.81, 11.491], [3.375, 7.465, 6.01], [9.518, 6.581, 5.431], [7.321, 1.709, 11.591], [7.717, 8.217, 6.106], [4.18, 5.809, 9.422], [3.365, 7.484, 7.635], [2.111, 4.739, 6.155], [4.187, 9.293, 12.823], [8.258, 4.146, 8.617], [6.875, 0.624, 7.166], [3.033, 4.495, 7.451], [9.944, 7.774, 7.72], [6.825, 1.238, 13.035], [8.325, 2.894, 11.954], [5.924, 9.937, 6.618], [8.842, 2.826, 7.865], [9.827, 9.521, 9.652], [4.935, 7.755, 5.554], [0.576, 4.932, 6.654], [10.242, 9.147, 5.525], [1.655, 8.412, 9.606], [8.283, 9.972, 9.603], [5.74, 2.691, 9.24], [5.98, 1.523, 8.158], [7.937, 7.941, 12.668], [6.703, 8.187, 11.596], [0.226, 3.734, 11.605], [10.373, 7.026, 13.424], [1.67, 0.915, 8.382], [10.326, 1.927, 5.895], [8.086, 10.448, 8.011], [4.024, 7.91, 13.684], [5.682, 9.348, 12.193], [0.378, 4.491, 14.886], [2.538, 5.874, 12.322], [2.181, 4.64, 23.69], [4.06, 7.346, 15.778], [9.186, 6.085, 22.16], [5.66, 8.687, 15.977], [2.176, 8.615, 19.607], [2.124, 10.156, 18.186], [0.499, 3.776, 18.537], [2.433, 0.957, 19.788], [7.429, 2.249, 21.684], [2.006, 5.135, 18.382], [2.175, 2.196, 23.627], [9.391, 1.795, 17.546], [3.93, 3.492, 23.266], [2.197, 6.167, 20.05], [7.431, 3.499, 23.271], [8.78, 8.578, 19.559], [5.684, 9.89, 23.687], [4.078, 1.968, 19.554], [10.928, 7.492, 21.669], [9.236, 0.048, 16.497], [5.737, 0.887, 19.996], [0.636, 6.58, 17.829], [10.791, 7.79, 19.446], [3.936, 3.107, 15.598], [7.434, 10.219, 21.873], [9.187, 9.897, 23.684], [7.457, 10.195, 19.636], [3.934, 4.963, 21.875], [5.335, 1.658, 15.151], [5.405, 4.858, 18.465], [10.931, 10.218, 21.863], [1.369, 1.03, 16.889], [3.929, 2.242, 21.679], [8.627, 5.364, 12.433], [5.684, 0.833, 22.164], [10.934, 8.746, 23.253], [2.182, 0.83, 22.152], [10.923, 2.246, 21.673], [3.961, 4.106, 13.946], [6.816, 3.556, 19.098], [9.172, 6.023, 19.977], [9.182, 2.204, 23.636], [5.684, 6.081, 22.163], [3.736, 3.908, 19.138], [3.936, 8.744, 23.257], [7.444, 7.497, 21.678], [3.938, 7.49, 21.674], [3.936, 10.215, 21.866], [5.678, 4.642, 23.695], [4.17, 9.528, 18.415], [6.922, 6.139, 17.722], [2.184, 7.449, 23.622], [5.437, 4.089, 16.633], [4.083, 7.831, 19.556], [7.182, 5.054, 15.852], [9.194, 7.453, 23.635], [7.433, 4.97, 21.881], [4.183, 1.571, 17.518], [9.182, 0.837, 22.158], [2.183, 6.076, 22.156], [7.468, 7.037, 19.503], [5.677, 2.199, 23.64], [2.275, 6.725, 15.417], [5.689, 7.45, 23.633], [9.183, 4.647, 23.691], [10.933, 4.963, 21.87], [5.599, 6.162, 20.053], [7.439, 8.747, 23.263], [10.93, 3.493, 23.262], [2.185, 9.89, 23.677], [7.447, 10.238, 17.684], [0.451, 2.942, 16.214], [10.372, 9.097, 15.658], [2.473, 4.007, 16.728], [1.099, 9.411, 13.162], [4.588, 5.955, 12.918], [8.714, 4.233, 17.14], [6.101, 8.586, 19.634], [3.681, -0.037, 13.787], [1.621, -0.034, 14.682], [2.158, 2.284, 14.765], [8.858, 1.115, 19.991], [1.287, 7.542, 11.919], [2.975, 9.453, 16.26], [10.737, 6.897, 15.599], [1.94, 4.249, 9.773], [10.739, 9.448, 18.241], [10.165, 1.241, 15.046], [3.94, 6.535, 17.876], [5.327, -0.07, 16.721], [8.413, 6.362, 14.866], [7.578, 0.633, 15.431], [8.894, 3.249, 19.025], [1.906, 4.022, 13.223]]}, "run_times": ["melt and quench of 2 cells with the learned potential PET-MAD, 64 runs (168 atoms): 2,762 to 5,632 s each on 4 vCPUs (AMD EPYC, Intel Xeon).", "r²SCAN relaxation, 128 runs (168 atoms): 359 to 2,607 s each on 16 vCPUs (AMD EPYC, Intel Xeon).", "HSE06 single point, 4 runs (168 atoms): 468 to 1,078 s each on 16 vCPUs (AMD EPYC, Intel Xeon)."]}